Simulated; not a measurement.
{"formula": "RhPdAuSn", "space_group": "Pmmm", "property": "optical response and colour of a metal", "method": {"name": "r²SCAN", "program": "dft", "known_error": "In our tests on 21 metals, its reflectance near 633 nm missed the measured one by 4 percentage points in the median, but by 19 to 28 in copper, TiN and AuAl₂, and in an earlier test by 38 in VN."}, "notes": ["The spectrum is that of independent particles, without local fields or spin–orbit coupling. The free electrons' damping isn't calculated, but taken as 0.1 eV. The transitions between bands are smeared by 0.1 eV, and their lifetimes, which would smooth peaks and dips, are left out.", "A reflectance is a flat surface's at normal incidence, and the colour is that of its mirror reflection in daylight. They and ε are means over polarisations. The film is free-standing and has that mean ε, and the sunlight is AM1.5G. The sphere is far smaller than the wavelength, and a value for a range is a mean over photon energy.", "r²SCAN puts the filled d bands of Au too high, so any transitions from them begin too low, in a true metal by some tenths of an eV.", "The lowest plasmon is taken as the first energy at which ε₁ rises through zero with an ε₂ under 2, or under 5 if that zero is sharp."], "values": {"unscreened_plasma_energy_of_free_electrons_eV": 2.64, "least_unscreened_plasma_energy_over_polarisations_eV": 2.2, "polarisation_of_plasmon_and_onset": "along a", "lowest_plasmon_eV": null, "interband_onset_eV": null, "reflectance_percent": {"450 nm": 51, "550 nm": 54, "633 nm": 58, "650 nm": 59}, "permittivity_at_633_nm": {"ε1": -3.4, "ε2": 21}, "interband_ε2": {"0.5 eV": 76, "0.75 eV": 74, "1 eV": 43, "1.25 eV": 38, "1.5 eV": 31, "2 eV": 20, "3 eV": 14, "5 eV": 7.7}, "plasmonic_quality_−ε1/ε2_at_633_nm": 0.16, "colour_CIELAB": {"L*": 79, "a*": 0, "b*": 3, "C*": 3}, "sunlight_absorbed_by_an_opaque_piece_percent": 40, "daylight_through_a_10_nm_film_percent": 24, "width_of_hyperbolic_range_eV": 0.0, "absorption_of_a_small_sphere_in_water_um2_per_um3": {"400 to 700 nm": 15, "700 to 1350 nm": 4.0}, "mean_interband_ε2_from_800_to_2500_nm": 53}, "structure": {"cell": {"a": 3.798, "b": 4.071, "c": 4.241}, "sites": [["Rh", "1a", 0, 0, 0], ["Pd", "1g", 0, 0.5, 0.5], ["Au", "1d", 0.5, 0, 0.5], ["Sn", "1f", 0.5, 0.5, 0]], "relaxed_in": "r²SCAN", "starting_structure": "a calculated one from the Alexandria database"}, "ground_state": {"method": "r²SCAN", "program": "dft", "energy_above_hull_meV_per_atom": 47, "magnetic_order": "none"}, "notes_on_the_results": {"notes": ["The free electrons' plasma energy is 2.64 eV (2.9 along a, 2.8 along b and 2.2 along c). The plasmon is given for light polarised along a, where the crystal conducts best. That polarisation's ε₁ first rises through zero at 0.24 eV, but with an ε₂ of 135 that is too damped to count as a plasmon. That polarisation has no plasmon up to 24 eV.", "Up to 8 eV, the mean ε₂ of the transitions between bands has a local peak of 94 at 0.6 eV. For light polarised along a, the ε₂ of the transitions between bands is already over 1 at 0.3 eV, the lowest energy that is looked at, so no onset is given.", "At 633 nm, by axis, ε is −9.0 + 23i along a, −5.6 + 20i along b and 4.5 + 20i along c. Depending on the polarisation, it reflects 64% along a, 60% along b and 50% along c, a contrast of 14 points.", "The absorption of a small sphere of it in water has no strong, clear peak between 0.5 and 5 eV, but rises to 59 μm² per μm³ by 5 eV. The sphere's plasmon needs ε₁ near −3.5 and a small ε₂.", "From 0.67 eV to 3.70 eV, ε₁ is negative for one polarisation and positive for another, and that is the widest of several such stretches. But to count as hyperbolic it has to be larger in size than ε₂ in both, and no such range is 0.05 eV wide. Within that stretch it comes nearest at 0.84 eV, where ε is −26 + 78i along a, −24 + 63i along b and 26 + 26i along c."]}, "run_times": {"this_property": ["r²SCAN single point with independent-particle optics (4 atoms, 896 k-points, 448-point k-mesh for the optics, 67 bands, k·p interpolation between the k-points): 56 s on 4 vCPUs (AMD EPYC)."]}}